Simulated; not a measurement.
{"formula": "CaY2S4", "space_group": "Pnma", "property": "point defect", "of": {"defect": "S vacancy", "site": ["S", "4c", 0.0288, 0.25, 0.8824]}, "method": {"name": "HSE06 supercell at one k-point, with the atoms held where r²SCAN left them after a search in PBEsol, and corrected for its size", "program": "VASP 6.6.1, with our DFT code for the band gap and the permittivities, and pydefect 0.10.1 for the correction", "known_error": "Seven anion vacancies' levels were 0.5 eV from measured ones on average."}, "notes": ["The remaining notes are on the crystal's structure and ground state.", "The gap in r²SCAN is typically 20 to 30% too narrow, by our tests."], "caution": "Some of these results are doubtful; see the notes after them.", "structure": {"cell": {"a": 12.997, "b": 3.898, "c": 13.133}, "sites": [["Ca", "4c", 0.1298, 0.25, 0.0819], ["Y", "4c", 0.3541, 0.25, 0.2967], ["Y", "4c", 0.3917, 0.25, 0.9168], ["S", "4c", 0.0288, 0.25, 0.8824], ["S", "4c", 0.2442, 0.25, 0.4744], ["S", "4c", 0.2821, 0.25, 0.737], ["S", "4c", 0.4672, 0.25, 0.1173]], "relaxed_in": "r²SCAN", "starting_structure": "a calculated one from the Materials Project"}, "values": {"host_band_gap_eV": 2.47, "stable_charges": [2, 1, 0], "further_charges_may_be_stable": true, "transition_levels": [{"charges": "+2/+1", "above_valence_band_eV": 1.93, "below_conduction_band_eV": 0.54}, {"charges": "+1/0", "above_valence_band_eV": null, "below_conduction_band_eV": null}]}, "ground_state": {"method": "r²SCAN", "program": "our DFT code", "energy_above_hull_meV_per_atom": 0, "magnetic_order": "none"}, "notes_on_the_results": {"notes": ["Charges from +2 to 0 were calculated, in a supercell of 84 atoms whose images lie 11.7 Å apart. There, at one mean-value k-point, away from Γ, VASP relaxed seven defect structures with PBEsol, and then, with r²SCAN, the best at each charge that the defect held. A relaxation stops, often at its first step in the second functional, once it is predicted to gain under 4 meV more in the first or 8 meV in the second, and that gain is counted. One that runs out of steps may have up to 50 meV left. The size correction (after Kumagai and Oba) uses a static permittivity of 14.3 to 15.5 by axis. Of three sites it is on the one that is lowest at a charge of +2, by 0.17 and 0.40 eV in PBEsol. Its other charges were started only there, and on another site its levels may differ. Of the four sites that S has, only three were calculated.", "VASP then ran HSE06 on three of the defect's structures and on the perfect cell, with the atoms held. Those are the states that were stable in r²SCAN or might become so, and the hybrid hasn't tested any other charge. The valence-band top is the perfect cell's highest level, moved by r²SCAN's step from its k-point to the true top, and the gap of 2.5 eV is HSE06's by our DFT code.", "As the Fermi level rises through the gap, the defect's charge goes from +2 to +1, then 0. (+2/+1) lies 1.93 eV above the valence-band top and 0.54 eV below the conduction-band bottom. (+1/0) isn't settled: at a charge of 0, a further electron may well be held like the one before it, but this method can't show by how much. It isn't known whether the defect can turn negative.", "Counting from the valence-band top, the study from r²SCAN's energies, in the same gap, has (+2/+1) at 1.84 eV; (+1/0) not settled. That study's energy at a charge of +1 isn't plain r²SCAN's, whose self-interaction tends to spread a carrier. The trapped electron's energy is taken from its orbital, as calculated in the same structure without that carrier. Not all of that study's levels are settled.", "At a charge of +2, its 2 nearest Y (at first 2.72 Å away) move about 0.25 Å outwards, and its 3 nearest Ca (at first 2.88 to 2.93 Å away) move about 0.25 Å outwards. At a charge of +1, with one unpaired electron and 64% of the atoms' spin on two Y, its 2 nearest Y (at first 2.72 Å away) move about 0.15 Å outwards, and its 3 nearest Ca (at first 2.88 to 2.93 Å away) move about 0.15 Å outwards.", "With self-interaction taken out, the study in r²SCAN traps an electron 0.63 eV from the conduction-band bottom, at a charge of +1. Methods can differ by half an eV or more on such a carrier, even on one structure.", "HSE06 often makes so wide a gap too narrow, by a few tenths of an eV or, in the widest, by over 2 eV, so levels may lie further from one edge or both than is given, and one just inside the true gap may be missed.", "The remaining notes are on the crystal's structure and ground state.", "Learned potentials relaxed some other structures of this formula and put them higher, and DFT didn't calculate them, so one may still be lower."]}, "run_times": {"this_property": ["Our DFT code, r²SCAN single point (28 atoms, 20 k-points): 20 s on 4 vCPUs (AMD EPYC).", "Our DFT code, HSE06 single point (28 atoms, 24 k-points): 3.9 min on 32 vCPUs (AMD EPYC).", "Our DFT code, r²SCAN single point with band energies (28 atoms, 32 k-points, bands at 4 k-points): 10 s on 16 vCPUs (AMD EPYC).", "Our DFT code, r²SCAN DFPT Γ-point phonons, permittivity and Born charges with their ground state (28 atoms, 24 k-points, further k-points of its own for the field's response): 3.6 min on 16 vCPUs (AMD EPYC).", "pydefect, finite-size charge corrections, 14 runs: 2 to 4 s each on 4 vCPUs, summing to 30 s.", "Its runs, timed or not, include those on the perfect crystal, and the semilocal search for the defect's structures."]}}